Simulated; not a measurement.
{"formula": "MgGaAlTe4", "space_group": "I-4", "property": "lattice thermal conductivity", "of": {"temperature_K": 600}, "method": {"name": "the phonons' Boltzmann equation with three-phonon, four-phonon and isotope scattering, and wave-like tunnelling between branches, on forces from r²SCAN+rVV10", "program": "The DFT code, phono3py 4.13 and FourPhonon 1.3, with our own scripts for the force constants", "known_error": "In our test of r²SCAN near 300 K on 44 crystals that are bonded in three dimensions, it lay typically 13% above single crystals' measured values and 50% above polycrystals', and one in ten was off by a factor of 2."}, "notes": ["Ga and Al are ordered here on sites with like surroundings, over which a real sample may mix them at random. The conductivity is the ordered model's. Scattering by disorder is left out, so the disordered alloy's may be several times lower, above all where it mixes unlike masses.", "The conductivity is a mean over directions, for the perfect lattice as it is at 0 K, whether or not that survives to this temperature.", "The force constants were fitted to the forces in 206 randomly displaced supercells, with Born charges found by perturbation theory with r²SCAN.", "The strongest bonds set the cubic forces' share, which says little of a loosely held atom.", "The carriers' medians are weighted by the heat that each mode carries, and that of the free path needn't be the product of the other two. These medians follow whichever modes still carry the heat, so more scattering can raise them.", "Branches are counted from the lowest at each wavevector.", "The phonons' mesh has 1,694 wavevectors, and a listed mode's share of the heat is that of all its equivalent wavevectors together. The modes nearest Γ also stand for the longer waves that the mesh misses, so their shares, and those of the lowest frequencies, depend on the mesh. The four-phonon rates are sampled at random, so the lifetime and share of a mode that is scattered mostly that way can be far off.", "Tunnelling between branches is in the conductivity, and is left out of the shares of the heat and of the medians.", "Wavevectors q are in the reciprocal axes of the conventional cell.", "The values leave out spin–orbit coupling.", "The remaining notes are on the crystal's structure and ground state.", "The gap in r²SCAN+rVV10 is typically 20 to 30% too narrow, by our tests.", "With spin–orbit coupling a gap in r²SCAN+rVV10 is usually too narrow, so it needn't be nearer the real one than the gap without."], "values": {"conductivity_W_per_m_K": 2.2, "conductivity_by_axis_W_per_m_K": {"a": 2.0, "b": 2.0, "c": 2.7}, "isotopically_pure_conductivity_W_per_m_K": 2.3, "conductivity_in_100_nm_grains_W_per_m_K": 1.5, "conductivity_by_axis_within_one_100_nm_grain_W_per_m_K": {"a": 1.4, "b": 1.4, "c": 1.9}, "frequency_below_which_heat_is_carried_in_100_nm_grains_cm-1": {"50%": 37, "90%": 75}, "percent_of_heat_by_the_lowest_three_branches_in_100_nm_grains": 75, "lattice_thermal_diffusivity_mm2_per_s": 1.8, "isochoric_heat_capacity_MJ_per_m3_K": 1.27, "heat_carriers": {"median_free_path_nm": 40, "median_speed_km_per_s": 1.8, "median_lifetime_ps": 20, "percent_of_heat_capacity_that_carries_half_the_heat": 1.4}, "frequency_below_which_heat_is_carried_cm-1": {"50%": 32, "90%": 70}, "percent_of_heat_by_frequency_cm-1": {"0 to 10": 6, "10 to 20": 17, "20 to 30": 23, "30 to 40": 22, "40 to 50": 11, "50 to 60": 6, "60 to 70": 5, "70 to 80": 5, "over 80": 5}, "percent_of_heat_by_branch": {"1": 33, "2": 27, "3": 22, "4": 2, "5": 2, "6": 3, "7 to 21": 11}, "modes_that_carry_the_most_heat": [{"branch": 3, "at": "q = (1/11, 0, 1/7)", "equivalent_wavevectors": 8, "frequency_cm-1": 23, "speed_km_per_s": 3.4, "lifetime_ps": 33, "percent_of_heat": 2.5}, {"branch": 3, "at": "q = (1/11, 0, 0)", "equivalent_wavevectors": 4, "frequency_cm-1": 15, "speed_km_per_s": 3.1, "lifetime_ps": 62, "percent_of_heat": 2.4}, {"branch": 1, "at": "q = (1/11, 0, 0)", "equivalent_wavevectors": 4, "frequency_cm-1": 10, "speed_km_per_s": 2.0, "lifetime_ps": 140, "percent_of_heat": 2.2}, {"branch": 2, "at": "q = (1/11, 0, 0)", "equivalent_wavevectors": 4, "frequency_cm-1": 11, "speed_km_per_s": 2.3, "lifetime_ps": 87, "percent_of_heat": 1.8}, {"branch": 1, "at": "q = (1/11, 0, 1/7)", "equivalent_wavevectors": 8, "frequency_cm-1": 9, "speed_km_per_s": 1.5, "lifetime_ps": 120, "percent_of_heat": 1.8}, {"branch": 2, "at": "q = (1/11, 0, 1/7)", "equivalent_wavevectors": 8, "frequency_cm-1": 15, "speed_km_per_s": 2.3, "lifetime_ps": 53, "percent_of_heat": 1.7}, {"branch": 1, "at": "q = (1/11, 1/11, 1/7)", "equivalent_wavevectors": 8, "frequency_cm-1": 13, "speed_km_per_s": 2.0, "lifetime_ps": 68, "percent_of_heat": 1.7}, {"branch": 3, "at": "q = (1/11, 1/11, 1/7)", "equivalent_wavevectors": 8, "frequency_cm-1": 30, "speed_km_per_s": 3.4, "lifetime_ps": 24, "percent_of_heat": 1.6}], "heat_capacity_weighted_anharmonic_linewidth_percent_of_frequency": 2.4, "that_linewidth_without_four_phonon_scattering_percent": 1.2, "cubic_forces_at_classical_thermal_displacements_percent_of_harmonic": 27, "four_phonon_percent_of_heat_carrying_phonons_scattering": 15, "tunnelling_percent_of_conductivity": 3}, "structure": {"cell": {"a": 6.186, "c": 11.712}, "sites": [["Mg", "2a", 0, 0, 0], ["Ga", "2b", 0, 0, 0.5], ["Al", "2c", 0, 0.5, 0.25], ["Te", "8g", 0.2284, 0.2477, 0.637]], "relaxed_in": "r²SCAN+rVV10", "starting_structure": "a calculated one, made by putting other elements into a structure from the Materials Project or the Crystallography Open Database and relaxing it with the learned potential PET-OMat"}, "ground_state": {"method": "r²SCAN+rVV10", "program": "dft", "energy_above_hull_meV_per_atom": 0, "magnetic_order": "none"}, "notes_on_the_results": {"notes": ["The conductivity would be 19% higher without four-phonon scattering, and 1% lower in the relaxation-time approximation.", "Our own correction for the longest sound waves, which phono3py's mesh samples poorly, gives 9% of the conductivity.", "The grains' walls are taken to scatter every phonon. The conductivity in grains includes 0.07 W/(m K) of tunnelling, which was calculated again with the walls' scattering added to the modes' widths. The values by axis within one grain include tunnelling.", "Tunnelling isn't calculated again for the mean values without four-phonon scattering and with one isotope of each element, but is held at 0.07 W/(m K).", "By the fitted force constants, the lowest optical mode at Γ is 60 cm⁻¹, moving the atoms mostly perpendicular to c, with 87% of its kinetic energy on Te; and the lowest mode of the waves that double the cell, at q = (1/2, 1/2, 0), is 37 cm⁻¹, with 80% of its kinetic energy on Te and 11% on Ga. Under 40 cm⁻¹ the fit can be off by tens of cm⁻¹, and can hide a weak instability. A mode can be low because its atoms are heavy, so these shares needn't show which atom is held most loosely.", "A separate calculation of its harmonic spectrum, by frozen waves, found no imaginary mode at its own wavevectors."]}, "run_times": {"this_property": ["Drawing of randomly displaced supercells: 2 s on 4 vCPUs (AMD EPYC).", "r²SCAN+rVV10 single point, 156 runs: from 7 s (35 atoms, 6 k-points) to 30 s (28 atoms, 2×2×2 k-mesh) on 16 vCPUs, summing to 27 min.", "r²SCAN+rVV10 single point, 54 runs (21 atoms): from 13 s (9 k-points) to 25 s (12 k-points) on 4 vCPUs (AMD EPYC), summing to 17 min.", "r²SCAN DFPT permittivity and Born charges with their ground state (7 atoms, 75 k-points, further k-points of its own for the field's response): 19 s on 16 vCPUs (AMD EPYC).", "phono3py and FourPhonon, phonon Boltzmann transport with three-phonon scattering and randomly sampled four-phonon processes, after a fit of force constants to given forces (7 atoms, 1,694 three-phonon q-points): 3.6 min on 16 vCPUs (Intel Xeon).", "Together these used 9.5 vCPU-hours."]}}